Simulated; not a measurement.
{"formula": "Sr2Ca3Zn4", "space_group": "P2_1/c", "property": "relaxed structure and formation energy", "method": {"name": "r²SCAN", "program": "dft", "known_error": "On alloys and other crystals with few anions or none in our tests, it missed measured formation enthalpies by 0.05 eV per atom and volumes by 1.5% on average. Its competing phases and elements may have used any of our builds. Put on one zero, their energies agreed within 0.13 meV per atom in nine of ten, but about one magnetic run in fifty ended in another state."}, "notes": ["A learned potential took the relaxation's first steps, and DFT finished it. No distortion of lower symmetry was looked for, except any that an order of spins or orbitals brings, so the crystal may be unstable against one.", "The hull is built from a list of measured and predicted phases of these elements, in the same method. Most of those were relaxed by a learned potential and then loosely by DFT, which in a few left the potential's cell as it was.", "The states at the Fermi level are averaged over about 0.1 eV.", "A label such as Ca1 counts that element's sites, in the structure's order.", "The formation energy is relative to fcc Sr (ferromagnetic in r²SCAN, unlike the real metal; the moments lower that metal by about 8 meV per Sr atom), fcc Ca and hcp Zn.", "Our list of phases has no other structure of this formula, so none was compared."], "values": {"formation_energy_eV_per_atom": -0.192, "energy_above_hull_meV_per_atom": 26, "cohesive_energy_eV_per_atom": 1.94, "band_gap_eV": 0.0, "states_at_fermi_level_per_eV_per_atom": 0.94, "unenhanced_sommerfeld_coefficient_mJ_per_K2_per_mol_of_atoms": 2.2, "density_g_per_cm3": 3.4, "volume_Å3_per_atom": 30.21, "magnetic_order": "none", "dimensions_of_bonding": 3, "is_polar": false, "nearest_neighbours_Å": {"Zn–Zn": 2.55, "Ca–Zn": 3.11, "Sr–Zn": 3.34}, "neighbours": {"Sr": "6 Zn at 3.34 to 3.55 Å, 7 Ca at 3.91 to 4.38 Å and 3 Sr (2 at 4.26 and 1 at 4.27 Å) [1 more Zn at 4.09 Å]", "Ca1": "6 Zn (2 at 3.30, 2 at 3.34 and 2 at 3.41 Å), 4 Ca (2 at 3.66 and 2 at 3.68 Å) and 4 Sr (2 at 3.91 and 2 at 3.93 Å)", "Ca2": "6 Zn at 3.11 to 3.23 Å, 2 Ca at 3.66 and 3.68 Å and 2 Sr at 4.06 and 4.10 Å", "Zn1": "1 Zn at 2.56 Å, 5 Ca at 3.18 to 3.34 Å and 3 Sr (1 at 3.41, 1 at 3.44 and 1 at 3.55 Å)", "Zn2": "1 Zn at 2.55 Å, 4 Ca at 3.11 to 3.41 Å and 3 Sr (1 at 3.34, 1 at 3.38 and 1 at 3.41 Å)"}, "lowest_mixture_of_other_formulas": [{"formula": "CaZn", "space_group": "Pnma", "share_of_atoms": 0.444, "formation_energy_eV_per_atom": -0.252, "structure_is_by_analogy": true}, {"formula": "CaZn2", "space_group": "Imma", "share_of_atoms": 0.333, "formation_energy_eV_per_atom": -0.318, "structure_is_from": "the Materials Project"}, {"formula": "Sr", "share_of_atoms": 0.222}], "energy_above_that_mixture_meV_per_atom": 26}, "structure": {"cell": {"a": 8.428, "b": 8.246, "c": 8.138, "beta": 105.96}, "sites": [["Sr", "4e", 0.3061, 0.173, 0.418], ["Ca", "2a", 0, 0, 0], ["Ca", "4e", 0.2586, 0.6793, 0.2493], ["Zn", "4e", -0.0007, 0.1106, 0.6105], ["Zn", "4e", 0.4191, 0.5308, 0.6077]], "relaxed_in": "r²SCAN", "before_relaxation": {"source": "a calculated one from the Alexandria database", "space_group": "P2_1/c", "cell": {"a": 8.439, "b": 8.316, "c": 8.169, "beta": 107.06}, "sites": [["Sr", "4e", 0.3085, 0.172, 0.4247], ["Ca", "2a", 0, 0, 0], ["Ca", "4e", 0.2571, 0.6782, 0.2497], ["Zn", "4e", 0.0013, 0.1137, 0.6162], ["Zn", "4e", 0.4207, 0.5328, 0.6146]]}}, "notes_on_the_results": {"notes": ["The relaxed crystal is itself among the listed phases, one from Alexandria.", "No lower state came from starting with parallel spins. The relaxation ended with a net 0.22 μB in its cell of 18 atoms, which counts as only a trace, so the final run had no spin."]}, "run_times": {"relaxation_and_ground_state": ["The learned potential PET-MAD, first guess at the structure, which DFT may not use (18 atoms): 19 s on 4 vCPUs (AMD EPYC).", "r²SCAN single point, 5 runs (18 atoms): from 6 s (72 k-points, light settings) to 61 s (72 k-points, spin-polarised, light settings) on 16 vCPUs (AMD EPYC), summing to 2.4 min.", "r²SCAN relaxation, 2 runs (18 atoms, 72 k-points, spin-polarised, 5 steps): 1.8 to 1.9 min each on 16 vCPUs (AMD EPYC).", "r²SCAN single point with band energies (18 atoms, 90 k-points, bands at 161 k-points): 32 s on 16 vCPUs (AMD EPYC).", "Together these used 1.8 vCPU-hours."]}}